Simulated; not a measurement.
{"formula": "CsCdAsS3", "space_group": "P2_1/c", "property": "effective masses", "method": {"name": "r²SCAN+rVV10 without spin–orbit coupling or phonons, as the bare bands' conductivity masses, averaged over each edge's carriers at 300 K", "program": "The DFT code and BoltzTraP2 26.3.1", "known_error": "We have no test on bands as narrow as its holes', whose masses depend strongly on the functional, and whose real carriers often hop as small polarons, while in our tests the electrons' masses of 12 semiconductors were 8% off HSE06's."}, "notes": ["A carrier's mass is the harmonic mean over directions.", "The distance to the next band is the least at one k-point, among the states within 0.1 eV of the edge.", "Coordinates of k are in the reciprocal axes of the conventional cell.", "The remaining notes are on the crystal's structure and ground state.", "The gap in r²SCAN+rVV10 is typically 20 to 30% too narrow, by our tests."], "values": {"electron_mass_mₑ": 2.0, "electron_masses_by_direction_mₑ": {"along b": 1.4, "at 15° from c": 1.9, "at 15° from the normal to the bc plane": 4.0}, "electron_density_of_states_mass_mₑ": 4.4, "effective_density_of_conduction_states_at_300_K_per_cm3": 2.3e+20, "conduction_bottom_at": "zone-boundary point k = (0, 0.5, 0.5)", "distance_to_the_next_conduction_band_eV": 0.0, "hole_mass_mₑ": 4.8, "hole_masses_by_direction_mₑ": {"at 2° from the normal to the ab plane": 2.5, "at 2° from a": 7.6, "along b": 9.7}, "hole_density_of_states_mass_mₑ": 5.9, "effective_density_of_valence_states_at_300_K_per_cm3": 3.6e+20, "valence_top_at": "Γ", "distance_to_the_next_valence_band_eV": 0.0}, "structure": {"cell": {"a": 10.201, "b": 6.622, "c": 13.987, "beta": 131.75}, "sites": [["Cs", "4e", 0.105, 0.201, 0.1792], ["Cd", "4e", 0.4852, 0.1812, 0.1446], ["As", "4e", 0.4043, 0.659, 0.0368], ["S", "4e", 0.2226, 0.0962, 0.4812], ["S", "4e", 0.2661, 0.6739, 0.3531], ["S", "4e", 0.34, 0.6379, 0.6343]], "relaxed_in": "r²SCAN+rVV10", "starting_structure": "a measured one from the Crystallography Open Database"}, "ground_state": {"method": "r²SCAN+rVV10", "program": "dft", "energy_above_hull_meV_per_atom": 0, "magnetic_order": "none"}, "notes_on_the_results": {"notes": ["Two bands meet at the conduction bottom, to within 5 meV."]}, "run_times": {"this_property": ["r²SCAN+rVV10 single point with band energies, 7 runs (24 atoms, 18 k-points): from 8 s (bands at 1 k-point) to 1.9 min (bands at 320 k-points) on 16 vCPUs (AMD EPYC), summing to 6.1 min.", "BoltzTraP2, band interpolation and Boltzmann transport (24 atoms, 12 bands, 575 irreducible k-points): 12 s on 4 vCPUs (AMD EPYC).", "Together these used 99 vCPU-minutes."]}}